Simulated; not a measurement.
{"formula": "C14H10AgN5O3S2", "space_group": "P2/c", "property": "relaxed structure and formation energy", "method": {"name": "r²SCAN+rVV10", "program": "dft", "known_error": "On molecular and organic crystals with hydrogen in our tests, none with a Hubbard U, it put 14 formation energies 0.1 eV per atom below their measured enthalpies, and made volumes 5% too small, on average. Its competing phases and elements may have used any of our builds. Put on one zero, their energies agreed within 0.13 meV per atom in nine of ten, but about one magnetic run in fifty ended in another state."}, "notes": ["DFT took every step of the relaxation. No distortion of lower symmetry was looked for, except any that an order of spins or orbitals brings, so the crystal may be unstable against one.", "The hull is built from a list of measured and predicted phases of these elements, in the same method. Most of those were relaxed by a learned potential and then loosely by DFT, which in a few left the potential's cell as it was.", "In our tests the cohesive energies of 22 transition metals missed by 0.4 eV per atom on average, and a compound carries its elements' errors in proportion.", "The formation energy leaves out zero-point energy, which matters with so much hydrogen.", "An organic compound can lie far above the hull and still keep, since its bonds change only over high barriers.", "The groups are judged by their atoms' distances, and leave out bonds to metals.", "A label such as C1 counts that element's sites, in the structure's order.", "The formation energy is relative to fcc Ag, graphite, O₂ molecules, N₂ molecules, H₂ molecules and orthorhombic S₈.", "Our list of phases has no other structure of this formula, so none was compared.", "r²SCAN+rVV10 puts Cu's and Ag's filled d levels too high, so such a compound's gap is typically 0.6 to 1.1 eV too narrow, and can close."], "values": {"formation_energy_eV_per_atom": 0.01, "energy_above_hull_meV_per_atom": 380, "cohesive_energy_eV_per_atom": 4.94, "band_gap_eV": 2.23, "gap_is_direct": false, "least_direct_gap_eV": 2.31, "density_g_per_cm3": 2.1, "volume_Å3_per_atom": 10.58, "magnetic_order": "none", "covalent_groups_of_non_metals_per_formula_unit": {"C14H10N4S2": 1, "NO3": 1}, "dimensions_of_bonding": 1, "is_polar": false, "nearest_neighbours_Å": {"C–H": 1.08, "O–N": 1.25, "C–N": 1.32, "C–C": 1.36, "C–S": 1.73, "Ag–N": 2.18}, "neighbours": {"Ag": "2 N at 2.18 Å (152° apart) and 2 O at 2.67 Å [AgN₂O₂, flat, with angles of 48, 80, 128 and 152°]", "C1 and C3": "1 H at 1.08 Å and 2 C at 1.37 to 1.41 Å (C–C–C 112 to 114°)", "C2": "2 C at 1.38 and 1.43 Å (129° apart) and 1 S at 1.74 Å", "C4": "1 C at 1.37 Å, 1 N at 1.39 Å (C–C–N 127°) and 1 S at 1.73 Å", "C5 and C7": "1 H at 1.08 Å, 1 C at 1.36 Å and 1 N at 1.38 Å (C–C–N 106 to 109°)", "C6": "1 H at 1.08 Å and 2 N at 1.32 and 1.36 Å (N–C–N 110°)", "O1": "1 N at 1.25 Å", "O2": "1 N at 1.25 Å and 1 Ag at 2.67 Å (N–O–Ag 96°)", "N1": "3 O at 1.25 Å", "N2": "2 C at 1.32 and 1.38 Å (107° apart) and 1 Ag at 2.18 Å", "N3": "3 C (1 at 1.36, 1 at 1.38 and 1 at 1.39 Å)", "H1, H2, H3, H4 and H5": "1 C at 1.08 Å", "S": "2 C at 1.73 and 1.74 Å (91° apart)"}, "shortest_distances_of_other_pairs_Å": {"Ag–Ag": 3.67}, "lowest_mixture_of_other_formulas": [{"formula": "NH4CH2O2N", "space_group": "Ibam", "share_of_atoms": 0.471, "formation_energy_eV_per_atom": -0.731, "structure_is_from": "the Materials Project"}, {"formula": "C", "share_of_atoms": 0.343}, {"formula": "AgS2", "space_group": "Pa-3", "share_of_atoms": 0.086, "formation_energy_eV_per_atom": -0.093, "structure_is_by_analogy": true}, {"formula": "C3H6N6", "space_group": "P2_1/c", "share_of_atoms": 0.071, "formation_energy_eV_per_atom": -0.23}, {"formula": "N2", "space_group": "P4_2/mnm", "share_of_atoms": 0.029, "formation_energy_eV_per_atom": -0.047, "structure_is_from": "the Materials Project"}], "energy_above_that_mixture_meV_per_atom": 380}, "structure": {"cell": {"a": 3.665, "b": 7.841, "c": 25.861, "beta": 94.69}, "sites": [["Ag", "2e", 0, 0.1222, 0.25], ["C", "4g", 0.0141, 0.4867, 0.0739], ["C", "4g", 0.0495, 0.4576, 0.5241], ["C", "4g", 0.1242, 0.3931, 0.6126], ["C", "4g", 0.2443, 0.2451, 0.5918], ["C", "4g", 0.3406, 0.0669, 0.1032], ["C", "4g", 0.4389, 0.1023, 0.8331], ["C", "4g", 0.4992, 0.1619, 0.3571], ["O", "2e", 0, 0.6731, 0.25], ["O", "4g", 0.1589, 0.4329, 0.2873], ["N", "2e", 0, 0.5133, 0.25], ["N", "4g", 0.3617, 0.0552, 0.3179], ["N", "4g", 0.3783, 0.1014, 0.6189], ["H", "4g", 0.0994, 0.3633, 0.4175], ["H", "4g", 0.106, 0.4137, 0.6537], ["H", "4g", 0.1974, 0.1, 0.0665], ["H", "4g", 0.365, 0.2169, 0.8114], ["H", "4g", 0.477, 0.2983, 0.3531], ["S", "4g", 0.23, 0.2527, 0.5248]], "relaxed_in": "r²SCAN+rVV10", "before_relaxation": {"source": "a measured one from the Crystallography Open Database", "space_group": "P2/c", "cell": {"a": 3.817, "b": 7.901, "c": 26.283, "beta": 96.53}, "sites": [["Ag", "2e", 0, 0.1124, 0.25], ["C", "4g", 0.0227, 0.4879, 0.0723], ["C", "4g", 0.0536, 0.4581, 0.5243], ["C", "4g", 0.1287, 0.3935, 0.6104], ["C", "4g", 0.2447, 0.2497, 0.5911], ["C", "4g", 0.35, 0.0605, 0.1033], ["C", "4g", 0.4278, 0.1075, 0.8336], ["C", "4g", 0.4819, 0.1522, 0.3571], ["O", "2e", 0, 0.6616, 0.25], ["O", "4g", 0.13, 0.4322, 0.2884], ["N", "2e", 0, 0.5075, 0.25], ["N", "4g", 0.3506, 0.046, 0.318], ["N", "4g", 0.383, 0.1063, 0.6184], ["H", "4g", 0.0617, 0.381, 0.4207], ["H", "4g", 0.1198, 0.4123, 0.6452], ["H", "4g", 0.2369, 0.1019, 0.0726], ["H", "4g", 0.364, 0.2048, 0.8149], ["H", "4g", 0.4595, 0.2694, 0.3567], ["S", "4g", 0.2285, 0.2559, 0.5255]]}}, "measured": ["Measured at 291 K: a = 3.817 Å, b = 7.901 Å, c = 26.283 Å and β = 96.53° (Wang et al., CrystEngComm, 2011; COD 7205504). The relaxed volume is 6.0% smaller. In the measured cell, the relaxed fractional coordinates put every atom but H within 0.12 Å of its measured place, and every H within 0.26 Å. A measured place of H is often rough, above all where it was found with X-rays, which hardly see H and put it too near the atom that it is bonded to. One N atom's 3 nearest O in the measured crystal lie at a mean of 1.22 Å, and in the relaxed one the same atoms lie at a mean of 1.25 Å. One C atom's nearest C in the measured crystal lies at 1.34 Å, and in the relaxed one those two lie 1.37 Å apart. Either the calculation or the measurement may be at fault, since published coordinates are often much less sure than the cell."], "notes_on_the_results": {"notes": ["Its volume ends 6% smaller than in the measured structure from which it began. The calculation leaves out thermal and zero-point expansion.", "The strongest bonds, judged by their lengths, form chains and separate NO₃ groups, and the shortest contact between those is O–H at 2.17 Å. Between atoms other than H it is Ag–O at 2.67 Å.", "Started from a learned potential's guess instead, DFT ends with 42 of the 70 atoms over 0.15 Å from the places that are given, by up to 1.02 Å for O, in a cell that is strained by up to 3%. That is 40 meV higher for all 70 atoms together.", "No moments survive from a start with parallel spins.", "The band gap is indirect, from the zone-boundary point k = (0, 0.5, 0) to the zone-boundary point k = (0.5, 0.5, 0). The least direct gap lies at the zone-boundary point k = (0.5, 0.5, 0). Here k is in the reciprocal axes of the conventional cell."]}, "run_times": {"relaxation_and_ground_state": ["The learned potential PET-MAD, first guess at the structure, which DFT may not use (70 atoms): 48 s on 4 vCPUs (AMD EPYC).", "r²SCAN+rVV10 single point, 2 runs (70 atoms, 18 k-points, spin-polarised): 20 to 21 s each on 16 vCPUs (AMD EPYC).", "r²SCAN+rVV10 relaxation, 7 runs (70 atoms): from 14 s (21 k-points, 2 steps) to 63 s (18 k-points, 17 steps) on 16 vCPUs (AMD EPYC), summing to 3.5 min.", "r²SCAN+rVV10 single point with band energies, 2 runs (70 atoms, 21 k-points): 26 s (bands at 26 k-points) and 29 s (bands at 47 k-points) on 16 vCPUs (AMD EPYC).", "Together these used 84 vCPU-minutes."]}}